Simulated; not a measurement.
{"material": "amorphous SiO₂/largely crystalline HfO₂ with an oxide layer of 50% Al and 50% P", "family": "dipole layers between amorphous silica and largely crystalline hafnia", "design": {"dopant": "P", "codopant": "Al", "share": 50}, "added_cations_1e14_per_cm2": {"Al": 3.63, "P": 3.63}, "method": "Learned potentials made this structure. NEP89 quenched the two films, and PET-MAD relaxed them, and then, with every mass set to 25 u, melted the middle of the stack at 5000 K, held it at 3200 K for 4.5 ps, cooled it to 1400 K in 9 ps and then to 100 K, and relaxed it. r²SCAN at 500 eV (PAW, Γ point, dipole correction) then relaxed it for up to 12 steps, towards 0.12 eV/Å. Atoms tagged 0 stayed where the potentials put them, and those tagged 2 moved as one body. The undoped stacks' and crystalline oxides' values were calculated beforehand in the DFT code, with the same PAW files. A threshold shift is the vacuum step of a blank, which is the same stack with a layer of HfO₂, less this stack's. In trials with P alone, no chain of bonds joined the silica to the hafnia in 3 of 16 cells. The shift of such a cell is that of two separate faces with the oxide between them, and not of a bonded gate stack.", "check_against_measurements": "This method missed its check: for six elements, differences between mean shifts were 0.32 V off, where 0.25 was allowed and predicting no change gives 0.44. That supports a large change's direction, and not its size. The other quantities are unchecked. Measured with Al alone, in other stacks: +40 mV for each 10¹⁴/cm² (Suarez-Segovia et al., IEEE Electron Device Letters), and +0.12 V for 0.56 nm of its oxide (Zheng et al., IEEE Transactions on Electron Devices, 2022). No measured shift was compared for P.", "limits": "There is no silicon channel, gate metal or fixed charge, and the layer was put at the interface by hand. The potentials have no explicit long-range electrostatics. PET-MAD's energies favour large dipoles more than r²SCAN's do, so it probably exaggerates differences between layers. The slab's free faces can set its gap. The melt's height is fixed by an assumed volume for each oxide, which the added thickness mostly repeats.", "note": "This is one small glass. Its step scatters from glass to glass by 0.6 to 1.2 V, depending on the layer, so only the mean of many is a prediction. A state's shares are as the DFT code divides it among the atoms, and another division would give other shares.", "zero_of_the_shifts": "The blank only adds HfO₂ to HfO₂, which should shift nothing, yet its vacuum step lies 0.26 ± 0.05 V from that of the stack with no layer, for an unknown cause. So the zero of these shifts is unsure by about that much, and those from the blank were mostly more negative than the measured ones. This layer's mean shift is negative from the blank and positive from the stack with no layer, so the calculation doesn't show which way it moves a threshold.", "threshold_shift_of_all_cells_V": {"mean": -0.025, "standard_error": 0.11, "cells": 124, "mean_from_the_stack_with_no_layer": 0.246}, "r2SCAN": {"vacuum_step_hafnia_less_silica_eV": -0.69, "slab_gap_eV": 4.098, "highest_filled_state_shares": {"O": 0.93, "Si": 0.0, "Hf": 0.07, "P": 0.01, "Al": 0.0}, "lowest_empty_state_shares": {"O": 0.39, "Si": 0.0, "Hf": 0.61, "P": 0.0, "Al": 0.0}, "threshold_shift_V": -0.455, "largest_force_left_eV_per_angstrom": 0.112, "dopants": {"Al": {"effective_coordination_number": 3.9, "oxygen_bond_angstrom": 1.781, "share_of_its_oxygens_on_Si": 0.25, "share_of_its_oxygens_on_Hf": 0.44}, "P": {"effective_coordination_number": 3.97, "oxygen_bond_angstrom": 1.534, "share_of_its_oxygens_on_Si": 0.31, "share_of_its_oxygens_on_Hf": 0.5}}, "Si_O_Si_bridges": 44, "oxygens_on_one_Si": 9, "O_O_bonds": 0}, "structure_from_the_learned_potentials": {"cell_angstrom": [10.5, 10.5, 29.0], "elements": "O O O O O O O O O Si O O Si Si O Si Si Si O O O O O O O Si O O O O O Si O O O O O O O O O O Si Si Si O Si O O O Si O O O Si Si O O Si Si Si O Si O Si Si O O Si O Si Si O Hf O O Hf Hf Hf O O Hf Hf O O O O Hf O O O O Hf Hf Hf Hf Hf O O O O Hf Hf O O O Hf O Hf O O O Hf Hf O O Hf O O Hf O Hf O O O Hf Hf O O O O O O Hf O O O O O O O O O O O O P Al O O O Al O O O O Al Al O O P O P O O P O O", "tags": "011011101101010001010010001001110010000111001101111111010001000001001111211122121221111211221111112221122222122211212222221212211111221222121111111111111111111111111111", "positions_angstrom": [[2.528, 2.356, 7.585], [2.453, 8.294, 10.705], [9.624, 10.191, 10.802], [9.384, 2.866, 5.312], [4.488, 2.288, 12.35], [2.353, 3.182, 11.565], [0.282, 9.49, 13.177], [5.701, 1.542, 7.97], [3.965, 2.265, 9.736], [1.512, 7.383, 9.739], [9.777, 0.232, 5.582], [1.296, 5.901, 10.333], [1.121, 2.605, 8.359], [0.818, 2.833, 11.309], [4.651, 5.591, 5.042], [5.046, 5.304, 8.196], [5.757, 1.38, 6.357], [10.319, 9.6, 9.436], [10.267, 6.33, 7.398], [8.634, 0.673, 13.116], [6.161, 8.542, 7.7], [0.676, 4.146, 8.202], [7.089, 6.496, 12.045], [8.3, 8.687, 6.03], [2.06, 7.514, 8.183], [2.782, 2.344, 5.966], [1.385, 10.117, 9.206], [6.246, 7.569, 5.257], [6.214, 5.723, 7.165], [0.008, 8.014, 9.744], [9.948, 6.461, 12.14], [10.296, 5.535, 10.909], [2.756, 3.814, 5.278], [6.211, 10.37, 5.883], [6.84, 2.267, 13.313], [10.495, 1.789, 7.517], [9.468, 9.701, 8.036], [2.093, 6.323, 5.873], [4.251, 1.66, 5.744], [4.134, 9.422, 9.186], [0.841, 2.124, 9.871], [6.276, 8.494, 10.389], [6.706, 8.83, 6.203], [8.045, 3.649, 5.898], [2.767, 9.756, 10.035], [6.397, 1.932, 10.584], [3.29, 5.213, 5.861], [5.554, 8.301, 13.026], [10.304, 4.019, 11.483], [4.811, 6.699, 9.067], [5.96, 1.676, 12.148], [5.647, 4.052, 9.039], [2.915, 0.452, 11.136], [8.221, 8.638, 12.504], [1.117, 7.121, 6.912], [8.244, 1.97, 14.145], [1.428, 1.684, 5.317], [7.371, 4.934, 5.07], [9.78, 4.975, 8.164], [3.402, 2.015, 11.209], [6.162, 5.963, 5.559], [6.855, 2.518, 5.922], [9.676, 9.382, 6.465], [8.59, 4.231, 7.338], [10.389, 1.69, 5.886], [5.319, 8.269, 9.059], [3.717, 4.89, 7.391], [0.492, 8.458, 6.22], [6.711, 8.027, 11.863], [9.276, 5.396, 9.639], [5.5, 2.454, 9.291], [9.41, 9.921, 12.431], [3.55, 9.08, 23.958], [4.203, 3.461, 17.49], [8.835, 5.465, 18.485], [8.254, 8.483, 18.934], [1.801, 2.679, 23.528], [1.801, 7.928, 23.525], [1.535, 4.624, 15.934], [7.052, 6.639, 23.894], [4.323, 1.89, 16.186], [3.55, 5.264, 22.427], [5.301, 7.927, 23.526], [7.07, 2.736, 20.095], [5.525, 10.053, 14.866], [0.864, 2.984, 17.066], [7.031, 5.611, 20.262], [0.054, 0.014, 22.427], [1.601, 5.25, 18.08], [0.228, 2.716, 19.902], [0.048, 3.829, 23.951], [5.3, 9.394, 22.138], [1.82, 1.299, 19.753], [5.353, 1.382, 19.748], [1.845, 6.626, 19.565], [10.101, 9.45, 18.338], [7.161, 4.209, 18.566], [5.597, 7.872, 19.357], [0.052, 6.64, 23.894], [3.552, 1.389, 23.9], [1.801, 4.143, 22.136], [5.925, 0.927, 16.424], [9.856, 1.445, 16.834], [8.803, 9.398, 22.134], [1.803, 1.417, 21.946], [8.804, 6.669, 21.94], [8.801, 2.677, 23.52], [0.052, 9.081, 23.952], [8.861, 1.671, 19.9], [7.048, 3.828, 23.947], [5.298, 1.415, 21.94], [7.052, 1.388, 23.891], [8.952, 6.849, 19.885], [10.453, 4.19, 18.543], [5.301, 6.666, 21.942], [1.826, 1.006, 14.441], [5.299, 2.678, 23.521], [8.8, 4.146, 22.133], [8.806, 1.418, 21.938], [0.05, 5.263, 22.426], [1.803, 6.665, 21.942], [7.051, 0.012, 22.425], [3.566, 5.862, 20.279], [3.551, 3.83, 23.953], [9.884, 10.106, 16.392], [7.05, 5.263, 22.425], [3.551, 0.012, 22.431], [0.156, 5.46, 20.267], [5.292, 4.961, 18.476], [8.691, 0.488, 18.338], [0.205, 7.928, 19.724], [3.588, 0.315, 20.303], [1.804, 9.392, 22.134], [8.802, 7.93, 23.522], [6.924, 0.07, 20.322], [3.551, 6.638, 23.897], [0.051, 1.388, 23.897], [5.298, 4.144, 22.131], [0.989, 0.543, 18.111], [7.051, 9.079, 23.951], [3.45, 2.509, 19.094], [7.372, 4.581, 16.401], [7.784, 1.503, 15.665], [10.465, 0.166, 20.334], [1.955, 9.012, 15.715], [8.351, 6.131, 14.622], [1.561, 7.806, 16.586], [6.616, 9.199, 19.137], [6.003, 2.491, 17.914], [0.46, 1.79, 12.515], [9.862, 4.81, 16.084], [8.522, 6.72, 13.011], [5.642, 0.064, 12.395], [0.124, 7.836, 17.094], [10.015, 1.878, 14.753], [2.434, 7.758, 17.88], [1.763, 9.744, 14.144], [5.296, 6.286, 19.906], [1.34, 3.486, 14.192], [3.461, 9.58, 13.467], [0.861, 2.073, 14.003], [1.7, 6.601, 15.643], [8.491, 4.796, 15.397], [3.431, 4.464, 16.039], [8.854, 2.923, 18.144], [4.971, 9.666, 13.508], [8.487, 3.682, 14.291], [5.709, 10.43, 18.152]]}, "structure_after_r2SCAN": {"cell_angstrom": [10.5, 10.5, 29.0], "elements": "O O O O O O O O O Si O O Si Si O Si Si Si O O O O O O O Si O O O O O Si O O O O O O O O O O Si Si Si O Si O O O Si O O O Si Si O O Si Si Si O Si O Si Si O O Si O Si Si O Hf O O Hf Hf Hf O O Hf Hf O O O O Hf O O O O Hf Hf Hf Hf Hf O O O O Hf Hf O O O Hf O Hf O O O Hf Hf O O Hf O O Hf O Hf O O O Hf Hf O O O O O O Hf O O O O O O O O O O O O P Al O O O Al O O O O Al Al O O P O P O O P O O", "tags": "011011101101010001010010001001110010000111001101111111010001000001001111211122121221111211221111112221122222122211212222221212211111221222121111111111111111111111111111", "positions_angstrom": [[2.528, 2.356, 7.585], [2.45, 8.244, 10.706], [9.612, 10.09, 10.756], [9.384, 2.866, 5.312], [4.498, 2.183, 12.348], [2.355, 3.121, 11.554], [0.315, 9.28, 13.069], [5.701, 1.542, 7.97], [3.972, 2.254, 9.736], [1.521, 7.331, 9.737], [9.777, 0.232, 5.582], [1.321, 5.843, 10.32], [1.121, 2.605, 8.359], [0.834, 2.729, 11.29], [4.651, 5.591, 5.042], [5.046, 5.304, 8.196], [5.757, 1.38, 6.357], [10.338, 9.535, 9.411], [10.267, 6.33, 7.398], [8.641, 0.471, 13.014], [6.161, 8.542, 7.7], [0.676, 4.146, 8.202], [7.171, 6.306, 11.945], [8.3, 8.687, 6.03], [2.06, 7.514, 8.183], [2.782, 2.344, 5.966], [1.403, 10.051, 9.185], [6.246, 7.569, 5.257], [6.214, 5.723, 7.165], [0.014, 7.948, 9.717], [10.014, 6.333, 12.17], [10.335, 5.442, 10.909], [2.756, 3.814, 5.278], [6.211, 10.37, 5.883], [6.828, 2.021, 13.306], [10.495, 1.789, 7.517], [9.468, 9.701, 8.036], [2.093, 6.323, 5.873], [4.251, 1.66, 5.744], [4.172, 9.381, 9.235], [0.866, 2.062, 9.838], [6.404, 8.38, 10.306], [6.706, 8.83, 6.203], [8.045, 3.649, 5.898], [2.775, 9.703, 10.037], [6.398, 1.881, 10.564], [3.29, 5.213, 5.861], [5.552, 8.092, 12.822], [10.315, 3.912, 11.443], [4.798, 6.685, 9.065], [5.943, 1.528, 12.106], [5.645, 4.044, 9.031], [2.912, 0.409, 11.115], [8.257, 8.451, 12.452], [1.117, 7.121, 6.912], [8.271, 1.731, 14.062], [1.428, 1.684, 5.317], [7.371, 4.934, 5.07], [9.78, 4.975, 8.164], [3.411, 1.964, 11.202], [6.162, 5.963, 5.559], [6.855, 2.518, 5.922], [9.676, 9.382, 6.465], [8.59, 4.231, 7.338], [10.389, 1.69, 5.886], [5.348, 8.237, 9.059], [3.717, 4.89, 7.391], [0.492, 8.458, 6.22], [6.79, 7.833, 11.761], [9.294, 5.366, 9.649], [5.503, 2.444, 9.295], [9.436, 9.728, 12.361], [3.605, 8.581, 23.765], [4.246, 3.022, 17.331], [8.894, 5.011, 18.341], [8.306, 8.017, 18.718], [1.856, 2.181, 23.335], [1.857, 7.43, 23.332], [1.603, 4.307, 15.807], [7.108, 6.14, 23.701], [4.4, 1.493, 16.001], [3.606, 4.766, 22.234], [5.357, 7.429, 23.333], [7.132, 2.258, 19.932], [5.612, 9.754, 14.688], [0.936, 2.611, 16.89], [7.076, 5.139, 20.085], [0.11, -0.484, 22.234], [1.628, 4.876, 17.905], [0.295, 2.25, 19.735], [0.104, 3.331, 23.758], [5.355, 8.896, 21.945], [1.874, 0.83, 19.572], [5.401, 0.898, 19.569], [1.901, 6.206, 19.406], [10.135, 9.002, 18.121], [7.216, 3.757, 18.411], [5.656, 7.412, 19.195], [0.107, 6.142, 23.701], [3.608, 0.891, 23.707], [1.857, 3.645, 21.943], [6.009, 0.552, 16.274], [9.939, 1.034, 16.677], [8.859, 8.9, 21.941], [1.859, 0.918, 21.753], [8.86, 6.171, 21.747], [8.856, 2.179, 23.328], [0.107, 8.583, 23.759], [8.913, 1.195, 19.724], [7.104, 3.33, 23.754], [5.353, 0.917, 21.747], [7.108, 0.89, 23.698], [9.006, 6.404, 19.71], [10.517, 3.744, 18.401], [5.356, 6.168, 21.749], [1.851, 0.743, 14.328], [5.355, 2.18, 23.328], [8.856, 3.648, 21.94], [8.862, 0.92, 21.745], [0.106, 4.765, 22.233], [1.859, 6.167, 21.75], [7.107, -0.487, 22.232], [3.62, 5.382, 20.082], [3.607, 3.332, 23.76], [9.95, 9.71, 16.162], [7.106, 4.765, 22.233], [3.607, -0.486, 22.238], [0.22, 5.018, 20.093], [5.348, 4.512, 18.306], [8.743, 0.04, 18.134], [0.246, 7.478, 19.502], [3.642, -0.171, 20.104], [1.859, 8.894, 21.941], [8.858, 7.432, 23.329], [6.984, -0.417, 20.126], [3.606, 6.14, 23.705], [0.107, 0.89, 23.704], [5.354, 3.646, 21.938], [1.035, 0.112, 17.916], [7.107, 8.581, 23.758], [3.486, 2.046, 18.925], [7.43, 4.192, 16.265], [7.853, 1.209, 15.566], [10.511, -0.314, 20.13], [2.057, 8.679, 15.574], [8.338, 5.849, 14.558], [1.662, 7.448, 16.41], [6.671, 8.731, 18.929], [6.054, 2.056, 17.766], [0.483, 1.585, 12.395], [9.922, 4.507, 15.942], [8.547, 6.528, 12.99], [5.597, -0.095, 12.252], [0.204, 7.439, 16.853], [10.054, 1.593, 14.639], [2.49, 7.381, 17.728], [1.795, 9.483, 14.052], [5.348, 5.83, 19.74], [1.368, 3.217, 14.062], [3.484, 9.363, 13.341], [0.886, 1.808, 13.892], [1.863, 6.263, 15.457], [8.544, 4.494, 15.28], [3.481, 4.062, 15.909], [8.925, 2.485, 17.996], [4.989, 9.444, 13.347], [8.567, 3.421, 14.132], [5.781, 9.979, 17.955]]}, "run_times": ["melt and quench of 2 cells with the learned potential PET-MAD, 64 runs (168 atoms): 2,604 to 7,128 s each on 4 vCPUs (AMD EPYC, Intel Xeon).", "r²SCAN relaxation, 127 runs (168 atoms): 114 to 1,436 s each on 16 vCPUs (AMD EPYC, Intel Xeon).", "HSE06 single point, 4 runs (168 atoms): 409 to 771 s each on 16 vCPUs (AMD EPYC, Intel Xeon)."]}